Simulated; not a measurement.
{"formula": "Cs2KInSb2", "space_group": "Ibam", "property": "band gap under pressure", "method": {"name": "r²SCAN+rVV10, from cells of slightly less and more volume with the shape and atoms relaxed, at 0 K", "program": "dft", "known_error": "In our tests of r²SCAN on nine mostly stiff crystals without moments, the gap's dE/d ln V was on average 1.0 eV from the measured one and its dE/dP 7 meV per GPa, though a soft crystal's error per GPa can be many times that."}, "notes": ["The slopes leave out spin–orbit coupling, which can change them.", "The remaining notes are on the crystal's structure and ground state.", "The gap in r²SCAN+rVV10 is typically 20 to 30% too narrow, by our tests.", "With spin–orbit coupling a gap in r²SCAN+rVV10 is usually too narrow, so it needn't be nearer the real one than the gap without."], "caution": "Some of these results are doubtful; see the notes after them.", "values": {"gap_slope_with_pressure_meV_per_GPa": null, "gap_slope_with_log_volume_eV": null, "least_direct_gap_slope_with_log_volume_eV": null, "hydrostatic_bulk_modulus_GPa": 15.2}, "structure": {"cell": {"a": 7.949, "b": 16.769, "c": 7.561}, "sites": [["Cs", "8j", 0.2542, 0.3292, 0], ["K", "4a", 0, 0, 0.25], ["In", "4b", 0.5, 0, 0.25], ["Sb", "8j", 0.1963, 0.5955, 0]], "relaxed_in": "r²SCAN+rVV10", "starting_structure": "a calculated one from the Open Quantum Materials Database"}, "ground_state": {"method": "r²SCAN+rVV10", "program": "dft", "energy_above_hull_meV_per_atom": 0, "band_gap_eV": 1.24, "band_gap_with_spin_orbit_eV": 1.13, "magnetic_order": "none"}, "notes_on_the_results": {"notes": ["With 2% less and more volume (steps of 0.02 in ln V), and the shape and atoms relaxed, the pressure changes by +0.32 and −0.29 GPa, which is a bulk modulus of 15.2 GPa. Each 1% of volume changes a by 0.47%, b by 0.26% and c by 0.27%.", "The r²SCAN+rVV10 gap changes by +2 meV when squeezed and by −59 meV when stretched. Those make no single slope. The squeezed side alone gives a dE/d ln V of −0.10 eV and the stretched side −2.96, and neither counts as a result.", "The least direct gap changes by +11 meV when squeezed and by −70 meV when stretched. Those make no single slope. The squeezed side alone gives a dE/d ln V of −0.57 eV and the stretched side −3.48, and neither counts as a result."]}, "run_times": {"this_property": ["r²SCAN+rVV10 relaxation in a fixed cell, 8 runs (12 atoms, 75 k-points): from 6 s (1 step) to 22 s (3 steps) on 16 vCPUs (Intel Xeon), summing to 1.9 min.", "r²SCAN+rVV10 single point with band energies, 3 runs (12 atoms): from 12 s (3×3×3 k-mesh, bands at 28 k-points) to 15 s (3×3×3 k-mesh, bands at 27 k-points) on 16 vCPUs (Intel Xeon), summing to 40 s.", "Together these used 41 vCPU-minutes."]}}